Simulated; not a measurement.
{"formula": "NaLiPdSe2", "space_group": "Cmc2_1", "property": "effective masses", "method": {"name": "r²SCAN without spin–orbit coupling or phonons, as the bare bands' conductivity masses, averaged over each edge's carriers at 300 K", "program": "The DFT code and BoltzTraP2 26.3.1"}, "notes": ["A carrier's mass is the harmonic mean over directions.", "The distance to the next band is the least at one k-point, among the states within 0.1 eV of the edge.", "Coordinates of k are in the reciprocal axes of the conventional cell."], "caution": "Some of these results are doubtful; see the notes after them.", "values": {"electron_mass_mₑ": 0.75, "electron_masses_by_direction_mₑ": {"along a": 0.3, "along c": 2.3, "along b": 4.5}, "electron_density_of_states_mass_mₑ": 3.1, "effective_density_of_conduction_states_at_300_K_per_cm3": 1.3e+20, "conduction_bottom_at": "near k = (0.25, 0.39, 0)", "distance_to_the_next_conduction_band_eV": 0.03, "hole_mass_mₑ": 1.2, "hole_masses_by_direction_mₑ": {"along b": 0.99, "along c": 1.2, "along a": 1.5}, "hole_density_of_states_mass_mₑ": 1.1, "effective_density_of_valence_states_at_300_K_per_cm3": 3.1e+19, "valence_top_at": "zone-boundary point k = (0, 1, 0)", "distance_to_the_next_valence_band_eV": 0.08}, "structure": {"cell": {"a": 3.705, "b": 10.643, "c": 10.321}, "sites": [["Na", "4a", 0, 0.1745, 0], ["Li", "4a", 0, 0.433, 0.2254], ["Pd", "4a", 0, 0.1418, 0.3357], ["Se", "4a", 0, 0.2545, 0.7151], ["Se", "4a", 0, 0.4584, 0.9576]], "relaxed_in": "r²SCAN", "starting_structure": "a calculated one, made by putting other elements into a structure from the Materials Project or the Crystallography Open Database and relaxing it with the learned potential PET-OMat"}, "ground_state": {"method": "r²SCAN", "program": "dft", "energy_above_hull_meV_per_atom": 29, "magnetic_order": "none"}, "notes_on_the_results": {"notes": ["The gap of these bands, 0.88 eV, is well under HSE06's with spin–orbit coupling, 1.48, so their edges may be other states than the real ones, or have other shapes.", "The remaining notes are on the crystal's structure and ground state.", "At its size, the gap in r²SCAN is typically 20 to 40% too narrow, by our tests, and can be under half the real one."], "on_the_method": {"known_error": "These bands' gap is far from HSE06's, which our tests don't cover, and a light band's mass can then be off by a factor of two or more."}}, "run_times": {"this_property": ["r²SCAN single point with band energies, 2 runs (10 atoms, 108 k-points): 22 s (bands at 66 k-points) and 22 s (bands at 1 k-point) on 4 vCPUs (Intel Xeon).", "r²SCAN single point with band energies, 5 runs (10 atoms, 108 k-points): from 33 s (bands at 256 k-points) to 42 s (bands at 320 k-points) on 16 vCPUs (Intel Xeon), summing to 3.0 min.", "BoltzTraP2, band interpolation and Boltzmann transport (10 atoms, 4 bands, 829 irreducible k-points): 43 s on 4 vCPUs (AMD EPYC).", "Together these used 54 vCPU-minutes."]}}